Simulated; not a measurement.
{"formula": "Cu2MgGeSe4", "space_group": "I-42m", "property": "spin–orbit splittings at the band edges", "method": {"name": "r²SCAN with spin–orbit coupling", "program": "dft", "known_error": "In our tests on 11 semiconductors with no atom heavier than tellurium, r²SCAN's split-off energies were typically 5% under the measured ones (in Carrier and Wei, arXiv:cond-mat/0403409), while its gaps are usually too narrow, and its spin splittings have had only one test against measurement (Sakano et al., arXiv:1205.3005)."}, "notes": ["The bands, and so the gap, were made self-consistent with spin–orbit coupling, with no atom moved.", "The remaining notes are on the crystal's structure and ground state.", "r²SCAN puts Cu's and Ag's filled d levels too high, so such a compound's gap is typically 0.6 to 1.1 eV too narrow, and can close."], "caution": "Some of these results are doubtful; see the notes after them.", "structure": {"cell": {"a": 5.719, "c": 11.061}, "sites": [["Cu", "4d", 0, 0.5, 0.25], ["Mg", "2a", 0, 0, 0], ["Ge", "2b", 0, 0, 0.5], ["Se", "8i", 0.2357, 0.2357, 0.3678]], "relaxed_in": "r²SCAN", "starting_structure": "a calculated one, made by putting other elements into a structure from the Materials Project or the Crystallography Open Database and relaxing it with the learned potential PET-OMat"}, "values": {"r²SCAN_gap_without_the_coupling_eV": 0.46, "r²SCAN_gap_with_the_coupling_eV": 0.42, "valence_top_at": "Γ", "conduction_bottom_at": "Γ", "valence_split_off_energy_eV": 0.13, "valence_spin_splitting_meV": 0, "valence_spin_splitting_coefficient_α_eV_Å": "under 0.05", "conduction_spin_splitting_meV": 1, "conduction_spin_splitting_coefficient_α_eV_Å": 0.15}, "ground_state": {"method": "r²SCAN", "program": "dft", "energy_above_hull_meV_per_atom": 18, "magnetic_order": "none"}, "notes_on_the_results": {"notes": ["r²SCAN's gap with the coupling, 0.42 eV, is well under HSE06's with spin–orbit coupling, 1.18, which can make the spin splittings many times too large.", "Without the coupling, the valence edge at Γ has three levels within 112 meV. With it, the second pair of levels there lies 38 meV lower than the first, and the third 184 meV lower. That fits one threefold level which the crystal field has split, with a split-off energy of 126 meV, though the levels' orbitals weren't examined.", "Without the coupling, the conduction edge isn't a threefold level that lies clear of the other bands, so it gets no split-off energy.", "Spins at the valence edge: the band's two branches lie within 1 meV of each other. Near Γ they have no splitting that is linear in k, or one with a coefficient under 0.05 eV Å.", "Spins at the conduction edge: the band's two branches lie within 1 meV of each other. Near Γ they part by 2αk, with a linear coefficient α of 0.15 eV Å across [0 0 1] and next to nothing along it. The spins turn the opposite way to k as k goes round the point, in Dresselhaus's pattern. Their component along any one axis makes up at most 50% of their squared length, with each direction of k weighted by its splitting squared."]}, "run_times": {"this_property": ["r²SCAN+SOC single point with band energies (8 atoms, 75 k-points, with a search for the band edges): 55 s on 16 vCPUs (AMD EPYC)."]}}